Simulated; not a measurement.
{"formula": "Tm2SiO5", "space_group": "P2_1/c", "property": "elastic stiffness", "method": {"name": "r²SCAN, from the stresses under strains of about 1% with the atoms relaxed, at 0 K", "program": "our DFT code", "known_error": "In our tests of r²SCAN on semiconductors and insulators without moments, the bulk modulus was typically 6% from the measured one (167 crystals), and the shear modulus 4%, mostly too high (57)."}, "notes": ["The constants are the independent ones, in Voigt's notation, with x along a and y in the plane of a and b.", "The first three moduli are a polycrystal's, as Hill's means of Reuss's and Voigt's bounds, and they give the sound speeds and the Debye temperature. The hydrostatic bulk modulus is a single crystal's, in the limit of zero pressure. The minimum conductivity is Cahill's estimate of what vibrations alone would carry in the same solid fully disordered, at high temperature, and isn't the crystal's.", "An elastically stable crystal can still have unstable vibrations.", "With 4f held in the core, any softening from those electrons' order or their response to a strain is left out. In our tests on 19 such crystals of trivalent lanthanides, eight of them elements, the bulk modulus was typically 4% from the measured one.", "The remaining notes are on the crystal's structure and ground state.", "A real form can lie above another if it is made at high pressure or temperature. DFT can also misrank two forms, as r²SCAN puts rutile above anatase, and hcp Co above bcc.", "Tm is calculated as trivalent, with its 4f electrons held in the core, so their moment and levels are left out. Its PAW file is pslibrary's, regenerated with an added f projector that was set by agreement with VASP.", "Tm's empty 4f level may really lie below the conduction band, and narrow the gap.", "The gap in r²SCAN is usually too narrow, unless a real 4f level lies inside it."], "caution": "Some of these results are doubtful; see the notes after them.", "values": {"bulk_modulus_GPa": 117, "shear_modulus_GPa": 51.5, "young_modulus_GPa": 135, "poisson_ratio": 0.31, "elastically_stable": true, "elastic_constants_GPa": {"C11": 240, "C12": 126, "C13": 36.6, "C22": 297, "C23": 113, "C33": 223, "C44": 77.6, "C55": 27.0, "C66": 66.7, "C15": -25.9, "C25": -3.5, "C35": -40.9, "C46": -19.2}, "density_g_per_cm3": 7.68, "hydrostatic_bulk_modulus_GPa": 87.4, "bulk_modulus_bounds_GPa": [87.4, 146], "shear_modulus_bounds_GPa": [36.4, 66.6], "universal_anisotropy_index": 4.8, "bulk_over_shear_modulus": 2.26, "young_moduli_along_x_y_z_GPa": [147, 153, 108], "linear_compressibilities_along_x_y_z_per_TPa": [5.69, -1.68, 7.43], "longitudinal_sound_speed_km_per_s": 4.91, "transverse_sound_speed_km_per_s": 2.59, "mean_sound_speed_km_per_s": 2.9, "debye_temperature_K": 376, "minimum_lattice_thermal_conductivity_W_per_m_K": 1.1}, "structure": {"cell": {"a": 9.001, "b": 6.679, "c": 6.599, "beta": 103.45}, "sites": [["Tm", "4e", 0.031, 0.1211, 0.2315], ["Tm", "4e", 0.3623, 0.1404, 0.0296], ["Si", "4e", 0.2985, 0.5937, 0.0128], ["O", "4e", 0.1104, 0.1201, 0.931], ["O", "4e", 0.1141, 0.6416, 0.9837], ["O", "4e", 0.2888, 0.0654, 0.3176], ["O", "4e", 0.3644, 0.0597, 0.7028], ["O", "4e", 0.3975, 0.7076, 0.5106]], "relaxed_in": "r²SCAN", "starting_structure": "a measured one from the Crystallography Open Database"}, "ground_state": {"method": "r²SCAN", "program": "our DFT code", "energy_above_hull_meV_per_atom": 16, "magnetic_order_without_4f_moments": "none"}, "notes_on_the_results": {"notes": ["The crystal is so anisotropic that its polycrystal's moduli are only a rough guide.", "The remaining notes are on the crystal's structure and ground state.", "The crystal lies 16 meV per atom above another structure of this formula, one built by analogy with a form of Er₂SiO₅, in space group C2/c."]}, "run_times": {"this_property": ["Our DFT code, r²SCAN relaxation in a fixed cell for the elastic constants, 9 runs (32 atoms, 54 k-points): from 24 s (3 steps) to 40 s (5 steps) on 16 vCPUs (AMD EPYC), summing to 4.7 min."]}}